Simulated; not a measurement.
{"formula": "LaMgPdSi2", "space_group": "I-4m2", "property": "electric field gradients and quadrupole couplings", "method": {"name": "r²SCAN", "program": "our DFT code", "known_error": "In our tests on 74 crystals, 83 quadrupole couplings of various elements lay typically 10% from the measured ones, and within 25% four times in five, though small ones can be far off."}, "notes": ["The gradients are for atoms at rest. Vzz is the tensor's principal value of largest size. A coupling is the size of eQVzz/h, for the isotope's tabulated quadrupole moment Q (Stone, IAEA, INDC(NDS)-0833, 2021).", "The gradient at Pd is what is left of large parts that cancel. In our repeats of gradients over 0.3 × 10²¹ V/m² that passed our other checks, our DFT code's and VASP's sizes differed by over a quarter at 3 of 36 sites of Pd and 12 of 55 of Pt."], "caution": "Some of these results are doubtful; see the notes after them.", "values": {"sites": {"La": {"Vzz_1e21_V_per_m2": 4.03, "asymmetry": 0.0, "Vzz_axis": "along c", "isotope": "139La", "quadrupole_coupling_size_MHz": 20.1, "highest_NQR_line_MHz": 4.3}, "Mg": {"Vzz_1e21_V_per_m2": -0.47, "asymmetry": 0.0, "isotope": "25Mg", "quadrupole_coupling_size_MHz": 2.26, "highest_NQR_line_MHz": 0.678}, "Pd": {"Vzz_1e21_V_per_m2": -3.02, "asymmetry": 0.0, "isotope": "105Pd", "quadrupole_coupling_size_MHz": 48.1, "highest_NQR_line_MHz": 14.4}, "Si": {"Vzz_1e21_V_per_m2": -2.28, "asymmetry": 0.73}}}, "structure": {"cell": {"a": 4.223, "c": 10.841}, "sites": [["La", "2a", 0, 0, 0], ["Mg", "2c", 0, 0.5, 0.25], ["Pd", "2d", 0, 0.5, 0.75], ["Si", "4e", 0, 0, 0.3902]], "relaxed_in": "r²SCAN", "starting_structure": "a calculated one from the Open Quantum Materials Database"}, "ground_state": {"method": "r²SCAN", "program": "our DFT code", "energy_above_hull_meV_per_atom": 0, "magnetic_order": "none"}, "notes_on_the_results": {"notes": ["At Mg, Pd and Si, a coarser mesh of k-points may change the gradient by up to a quarter, or by 0.04 × 10²¹ V/m² where it is small."]}, "run_times": {"this_property": ["Our DFT code, r²SCAN single point with electric field gradients, 2 runs (5 atoms): 20 s (1,944 k-points) and 36 s (4,000 k-points) on 4 vCPUs (AMD EPYC)."]}}